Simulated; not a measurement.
{"film": "amorphous AlN", "guest": "Al", "charge": "+3", "method": "Plane-wave PAW DFT in our DFT code, at Γ, in fixed periodic cells with one added atom of the guest. Many starts were proposed by a learned potential, and r²SCAN found every structure here, with a cutoff of 330 eV, coarse grids and a held total spin. Energies are single points at those structures, with a free spin and the program's search for lower electronic states, in r²SCAN, r²SCAN+rVV10 and PBEsol at 570 eV, and in HSE06 and DD-PBE0 at 510 eV. (The cutoffs are smooth, and the program's warnings quote their upper ends, 10% higher.) Another method may prefer another site, spin or path than r²SCAN's. DD-PBE0 is PBE0 with 1/ε∞ of exact exchange, here 0.23. A full shell with a wide gap was tested for a magnetic state only in r²SCAN. There is no spin–orbit coupling, and no thermal or zero-point term. A cell's highest filled and lowest empty Kohn–Sham levels are given where they lie at the guest, shifted for its images, which can put them outside the gap.", "cells": "The film is modelled by 6 periodic cells, with no surface, which were chosen from 12 for a low energy and a wide gap. First the learned potential PET-MAD-S 1.6 quenched them from the melt at a median rate of about 100 K/ps, with springs to keep hot anions from pairing. r²SCAN, in an earlier build of our DFT code, then aged each by keeping whichever of over 100 local disturbances lowered it, and r²SCAN+rVV10 relaxed it to zero stress. This record uses 3 of them.", "check_against_measurements": "This film and charge haven't been checked. In the method's main check, which it missed, singly charged ions' barriers in SiO₂ and As₂Se₃ were about a quarter too low. Six looser comparisons were from 56% too low to 31% too high, and four disputed or doubtful measurements were missed by factors of 2 to 9.", "known_errors": "Cells' barriers scatter by a median 21% of their mean. A missed chain leaves a barrier too high, and a missed site too low. Searched twice as hard from another seed, 11 barriers under 2.8 eV moved by a mean of 7% (37% at worst). Higher ones are usually too high: 11 moved by a mean of 12% (39% at worst), mostly downwards. The RPA, at r²SCAN's structures, differed from 113 full shells' barriers by a mean of 4%, and VASP's r²SCAN from 14 barriers by 1%. In cells four times as large, 9 barriers at charge +1 moved by a mean of 1.4%, and 3 other saddles weren't found again. Real films have rarer and deeper traps, and other defects, than a few small cells do.", "film_alone": {"atoms_in_a_cell": {"Al": 54, "N": 54}, "density_g_per_cm3": 3.11, "r²SCAN_permittivity_at_Γ_as_a_median_of_three_cells": {"static": 9.71, "optical": 4.26}, "gap_at_Γ_eV": {"r²SCAN": 2.81, "r²SCAN+rVV10": 2.77, "PBEsol": 2.27, "HSE06": 3.54, "DD-PBE0": 4.12}}, "definitions": "A cell's barrier is the highest top on the lowest chain of hops found that takes the guest from its lowest site to a site at least 10 Å away, and counts from the lowest site. The search, in r²SCAN, pulled the guest from the low sites in many directions, ran elastic bands between some of them, converged the saddles that mattered, and relaxed to both sides of each. The other methods were run only at the first site and r²SCAN's one or two highest tops, so they can miss their own highest. It's that atom's own barrier, with no field and no other defect. The charge is the whole cell's, and the barrier has no correction for its images. The film's strain energy is that of its atoms as they stand, with the guest taken away, over the untouched film. Its lasting change compares the last site with the first, each emptied and relaxed. Two of the film's atoms count as bonded up to 0.33 Å over their covalent radii's sum, unless both are Si, Ge, B or P and they share two or more N, O or C neighbours. A bond is listed as broken or made only if their distance also changes by over 0.5 Å, and a metal's contacts with metals, Si or Ge aren't listed.", "this_charge's_mean_energy_over_the_stablest_at_mid-gap_eV": {"HSE06": 0.0}, "mean_barrier_eV": {"r²SCAN": 3.65, "r²SCAN+rVV10": 3.63, "PBEsol": 3.4, "HSE06": 3.67, "DD-PBE0": 3.66}, "methods_spread_percent_of_r²SCAN's": 7, "methods_agree_on_the_cells'_order": true, "rates": {"about": "log₁₀ of the rate a second of such a move, from each method's mean barrier, with an assumed prefactor of 10¹³ a second, no field, and the film and the charge unchanged. An error of 0.2 eV is 1.5 powers of ten at 400 °C.", "100 °C": {"r²SCAN": -36.3, "r²SCAN+rVV10": -36.0, "PBEsol": -32.9, "HSE06": -36.6, "DD-PBE0": -36.4, "r²SCAN's_slowest_and_fastest_cells": [-48.7, -25.9]}, "400 °C": {"r²SCAN": -14.3, "r²SCAN+rVV10": -14.2, "PBEsol": -12.5, "HSE06": -14.5, "DD-PBE0": -14.4, "r²SCAN's_slowest_and_fastest_cells": [-21.2, -8.6]}}, "by_cell": {"cell 1": {"search": "8 paths that a learned potential proposed, 498 pulls and 47 bands met 172 sites and 41 converged saddles, in 15,124 force calls, of which the last 4,806 gained little or nothing.", "barrier_eV": {"r²SCAN": 2.88, "r²SCAN+rVV10": 2.89, "PBEsol": 2.75, "HSE06": 2.85, "DD-PBE0": 2.84, "RPA on r²SCAN's orbitals, at Γ only, with a screening cutoff of 400 eV": 2.93}, "r²SCAN": {"lowest_site": {"film's_bonds_changed": {"broken": {"Al–N": 5}, "made": {"Al–N": 5}}, "neighbours_Å": "N 1.88, N 1.89, N 1.92, N 1.98", "guest's_Bader_charge_e": 2.49, "cell's_moment_μB": 0, "film's_strain_energy_eV": 6.89, "atoms_within_3.6_Å_of_the_guest_xyz": "N 1.72 0.18 -0.74; N -1.00 -1.25 1.01; N -0.32 1.21 1.45; N -0.94 0.33 -1.71; Al -1.98 0.30 1.54; Al -0.98 -2.49 -0.35; N 0.81 -2.47 -1.05; Al -2.03 1.73 -1.08; Al 1.75 -1.23 -2.01; Al 0.41 0.98 -2.79; Al 2.34 1.90 -0.56; Al 0.85 0.61 2.89; Al 0.06 2.95 1.04; Al 3.08 -0.42 0.52; N 2.55 0.08 2.23; Al -0.38 -2.16 2.62; N -3.26 1.11 0.24; N -1.06 3.32 -0.48; Al -2.01 -0.94 -2.79; Al 1.91 -3.00 0.48"}, "highest_top": {"distance_from_the_lowest_site_Å": 0.7, "film's_bonds_changed_since_then": {"broken": {"Al–N": 4}, "made": {"Al–N": 2}}, "neighbours_Å": "N 1.84, N 1.93, N 1.93, N 2.06, N 2.33, Al 2.36, Al 2.37", "guest's_Bader_charge_e": 2.49, "cell's_moment_μB": 0, "film's_strain_energy_eV": 6.89, "atoms_within_3.6_Å_of_the_guest_xyz": "N -0.56 0.15 -1.74; N 1.87 -0.02 -0.49; N -0.13 -1.49 1.23; N 0.30 0.90 1.83; N -2.19 0.69 0.43; Al -1.34 -0.01 1.94; Al 1.80 -0.88 1.26; Al -1.52 1.61 -1.00; Al 1.00 0.71 -2.51; Al -0.33 -2.82 -0.08; Al 0.64 2.65 1.31; N -0.44 3.04 -0.26; Al 2.30 -1.49 -1.67; Al -1.54 -1.24 -2.55; N 1.48 -2.80 -0.71; Al 2.89 1.49 -0.27; N -1.78 -2.59 -1.26"}, "hops": [{"top_eV": 2.88, "neighbours_at_the_top_Å": "N 1.84, N 1.93, N 1.93, N 2.06, N 2.33, Al 2.36, Al 2.37", "next_site_eV": 0.31, "neighbours_there_Å": "N 1.84, N 1.86, N 1.91, N 2.04, Al 2.50", "guest_moves_Å": 3.5, "film's_largest_move_Å": 2.4, "lesser_sites_passed": 2}, {"top_eV": 2.83, "neighbours_at_the_top_Å": "N 1.80, N 1.80, N 1.86", "next_site_eV": 0.31, "neighbours_there_Å": "N 1.88, N 1.90, N 1.96, N 2.08", "guest_moves_Å": 6.1, "film's_largest_move_Å": 2.5, "lesser_sites_passed": 5}, {"top_eV": 2.28, "neighbours_at_the_top_Å": "N 1.85, N 1.86, N 2.04, N 2.06, Al 2.51", "next_site_eV": 0.68, "neighbours_there_Å": "N 1.86, N 1.87, N 1.96, N 2.04", "guest_moves_Å": 2.9, "film's_largest_move_Å": 2.3, "lesser_sites_passed": 2}, {"top_eV": 2.28, "neighbours_at_the_top_Å": "N 1.83, N 1.87, N 1.94, N 2.40", "next_site_eV": 0.0, "neighbours_there_Å": "N 1.87, N 1.90, N 2.02, N 2.10", "guest_moves_Å": 0.1, "film's_largest_move_Å": 1.0, "lesser_sites_passed": 1}, {"top_eV": 1.58, "neighbours_at_the_top_Å": "N 1.80, N 1.87, N 1.89, Al 2.42", "next_site_eV": 0.85, "neighbours_there_Å": "N 1.83, N 1.92, N 2.03, N 2.25, Al 2.42", "guest_moves_Å": 1.4, "film's_largest_move_Å": 1.1, "lesser_sites_passed": 2}, {"top_eV": 2.78, "neighbours_at_the_top_Å": "N 1.88, N 1.89, N 2.25, N 2.34, Al 2.49", "next_site_eV": 2.04, "neighbours_there_Å": "N 1.81, N 1.86, N 1.86, N 2.09, Al 2.46", "guest_moves_Å": 4.1, "film's_largest_move_Å": 2.1, "lesser_sites_passed": 3}], "film's_bonds_changed_at_the_end": {"broken": {"Al–N": 14}, "made": {"Al–N": 11}}, "lasting_change_in_the_film_eV": -0.42}}, "cell 2": {"search": "11 paths that a learned potential proposed, 174 pulls and 7 bands met 168 sites and 50 converged saddles, in 9,526 force calls, of which the last 4,735 gained little or nothing.", "barrier_eV": {"r²SCAN": 4.57, "r²SCAN+rVV10": 4.52, "PBEsol": 4.06, "HSE06": 4.57, "DD-PBE0": 4.54}, "r²SCAN": {"lowest_site": {"film's_bonds_changed": {"broken": {"Al–N": 7}, "made": {"Al–N": 8}}, "neighbours_Å": "N 1.83, N 1.86, N 1.88, N 1.89", "guest's_Bader_charge_e": 2.5, "cell's_moment_μB": 0, "film's_strain_energy_eV": 5.68, "atoms_within_3.6_Å_of_the_guest_xyz": "N 1.18 -0.52 1.31; N 0.07 1.58 -0.98; N -0.45 -1.25 -1.32; N -1.61 0.01 0.98; Al -2.17 -0.65 -1.12; Al -0.34 -0.86 2.43; Al 1.12 0.92 -2.28; Al 1.86 1.26 1.60; Al 1.29 -1.77 -1.82; Al -1.61 1.93 1.55; N 2.41 -0.33 -1.72; N 0.21 2.28 1.96; Al -1.66 2.31 -1.32; Al 2.14 -2.11 1.04; Al -0.50 -3.09 -0.92; Al 1.46 2.86 -0.79; N 1.34 -3.05 -0.47; N -2.93 0.93 -1.66; N 2.82 2.18 0.33"}, "highest_top": {"distance_from_the_lowest_site_Å": 2.8, "film's_bonds_changed_since_then": {"broken": {"Al–N": 7}, "made": {"Al–N": 6}}, "neighbours_Å": "N 1.97, N 2.00, N 2.02, N 2.05, N 2.08, Al 2.45", "guest's_Bader_charge_e": 2.5, "cell's_moment_μB": 0, "film's_strain_energy_eV": 6.75, "atoms_within_3.6_Å_of_the_guest_xyz": "N 1.63 -0.08 -1.10; N 0.84 1.15 1.40; N 0.32 -1.77 0.90; N -0.92 0.48 -1.77; N -1.83 0.34 0.92; Al 2.36 0.34 0.57; Al 0.41 -0.87 -2.31; Al -1.37 -1.28 1.71; Al -0.96 2.18 1.22; Al -2.55 0.08 -1.01; Al -0.52 2.34 -1.89; N -0.42 -2.43 -1.92; Al -0.71 -3.05 -0.24; Al 0.20 0.69 3.18; Al 2.11 -2.47 0.70; N -1.55 3.01 -0.29; Al 3.12 -1.28 -1.20; N -2.25 -2.66 0.92"}, "hops": [{"top_eV": 3.89, "neighbours_at_the_top_Å": "N 1.81, N 1.82, N 1.87, N 2.26, Al 2.54", "next_site_eV": 1.42, "neighbours_there_Å": "N 1.86, N 1.89, N 1.89, N 1.97", "guest_moves_Å": 1.6, "film's_largest_move_Å": 2.1, "lesser_sites_passed": 1}, {"top_eV": 4.57, "neighbours_at_the_top_Å": "N 1.97, N 2.00, N 2.02, N 2.05, N 2.08, Al 2.45", "next_site_eV": 2.06, "neighbours_there_Å": "N 1.91, N 1.93, N 1.98, N 2.01, Al 2.46", "guest_moves_Å": 5.1, "film's_largest_move_Å": 2.1, "lesser_sites_passed": 6}, {"top_eV": 3.8, "neighbours_at_the_top_Å": "N 1.77, N 1.96, N 1.97, N 2.25, Al 2.45", "next_site_eV": 0.86, "neighbours_there_Å": "N 1.81, N 1.85, N 1.86, N 1.94, Al 2.42", "guest_moves_Å": 5.0, "film's_largest_move_Å": 1.5, "lesser_sites_passed": 6}, {"top_eV": 3.47, "neighbours_at_the_top_Å": "N 1.92, N 1.93, N 2.05, N 2.18, Al 2.47, Al 2.48, Al 2.51", "next_site_eV": 0.93, "neighbours_there_Å": "N 1.85, N 1.88, N 1.88, N 2.35", "guest_moves_Å": 2.6, "film's_largest_move_Å": 2.3, "lesser_sites_passed": 4}, {"top_eV": 2.91, "neighbours_at_the_top_Å": "N 1.77, N 1.79, N 1.84, N 2.38", "next_site_eV": 1.16, "neighbours_there_Å": "N 1.81, N 1.86, N 1.87, N 1.92, Al 2.38", "guest_moves_Å": 3.1, "film's_largest_move_Å": 1.2, "lesser_sites_passed": 2}, {"top_eV": 3.72, "neighbours_at_the_top_Å": "N 1.79, N 1.81, N 1.92, Al 2.30, Al 2.30, N 2.50", "next_site_eV": 1.57, "neighbours_there_Å": "N 1.85, N 1.89, N 1.92, N 1.95, N 2.40", "guest_moves_Å": 2.1, "film's_largest_move_Å": 1.1}], "film's_bonds_changed_at_the_end": {"broken": {"Al–N": 12}, "made": {"Al–N": 10}}, "lasting_change_in_the_film_eV": 0.64}}, "cell 3": {"search": "5 paths that a learned potential proposed, 206 pulls and 18 bands met 120 sites and 19 converged saddles, in 8,199 force calls, of which the last 4,737 gained little or nothing.", "barrier_eV": {"r²SCAN": 3.51, "r²SCAN+rVV10": 3.49, "PBEsol": 3.39, "HSE06": 3.61, "DD-PBE0": 3.59}, "r²SCAN": {"lowest_site": {"film's_bonds_changed": {"broken": {"Al–N": 7}, "made": {"Al–N": 6}}, "neighbours_Å": "N 1.84, N 1.85, N 1.87, N 1.95", "guest's_Bader_charge_e": 2.49, "cell's_moment_μB": 0, "film's_strain_energy_eV": 8.08, "atoms_within_3.6_Å_of_the_guest_xyz": "N -0.58 1.46 0.96; N 1.52 -0.04 -1.05; N 0.06 -1.11 1.51; N -1.11 -1.04 -1.22; Al 0.34 -0.63 -2.39; Al 0.04 0.59 2.46; Al -1.66 -1.60 1.44; Al 0.94 -2.66 1.09; Al -2.76 1.24 -0.10; Al -0.60 3.09 0.18; N -3.00 -0.21 1.22; Al 2.98 -1.19 -0.51; Al 2.73 1.42 -1.19; Al -1.28 -2.94 -0.95; N 1.88 0.61 2.72; N -1.84 2.66 -1.13; N -0.17 0.90 -3.37; Al -2.70 -0.86 -2.14; N 0.43 -3.50 -0.50"}, "highest_top": {"distance_from_the_lowest_site_Å": 2.9, "film's_bonds_changed_since_then": {"broken": {"Al–N": 6}, "made": {"Al–N": 7}}, "neighbours_Å": "N 1.82, N 1.82, N 1.84, Al 2.37, Al 2.39", "guest's_Bader_charge_e": 2.44, "cell's_moment_μB": 0, "film's_strain_energy_eV": 4.88, "atoms_within_3.6_Å_of_the_guest_xyz": "N -1.58 -0.56 0.70; N -0.27 1.52 -0.96; N 1.81 -0.06 -0.32; Al 1.50 1.83 0.13; Al -0.60 -2.26 0.49; Al -2.31 0.73 -0.46; Al 1.95 -0.60 1.69; Al 1.45 -1.09 -1.96; N 1.40 1.21 1.93; N 0.11 -2.32 -1.32; N 0.66 -1.92 1.88; Al -1.05 3.06 -0.26; Al -0.03 1.58 -2.93; N -2.61 2.32 0.30; Al 0.14 1.28 3.28; Al -2.44 -0.22 2.55; N 1.14 0.06 -3.37"}, "hops": [{"top_eV": 3.51, "neighbours_at_the_top_Å": "N 1.82, N 1.82, N 1.84, Al 2.37, Al 2.39", "next_site_eV": 0.86, "neighbours_there_Å": "N 1.80, N 1.82, N 1.95, N 1.98", "guest_moves_Å": 5.7, "film's_largest_move_Å": 2.4, "lesser_sites_passed": 6}, {"top_eV": 1.9, "neighbours_at_the_top_Å": "N 1.81, N 1.84, N 1.93, N 1.94, Al 2.50", "next_site_eV": 0.74, "neighbours_there_Å": "N 1.81, N 1.87, N 1.91, N 2.02, Al 2.50", "guest_moves_Å": 0.2, "film's_largest_move_Å": 1.9}, {"top_eV": 1.66, "neighbours_at_the_top_Å": "N 1.80, N 1.90, N 1.94, N 2.50", "next_site_eV": 0.69, "neighbours_there_Å": "N 1.82, N 1.86, N 1.95, N 1.95", "guest_moves_Å": 2.8, "film's_largest_move_Å": 0.6, "lesser_sites_passed": 1}, {"top_eV": 1.4, "neighbours_at_the_top_Å": "N 1.81, N 1.85, N 1.94, N 1.94", "next_site_eV": 0.57, "neighbours_there_Å": "N 1.80, N 1.86, N 1.90, N 1.98", "guest_moves_Å": 0.1, "film's_largest_move_Å": 1.6, "lesser_sites_passed": 1}, {"top_eV": 3.21, "neighbours_at_the_top_Å": "N 1.80, N 1.82, N 1.97, Al 2.35, Al 2.60", "next_site_eV": 1.86, "neighbours_there_Å": "N 1.83, N 1.85, N 1.90, N 2.16, Al 2.42", "guest_moves_Å": 3.2, "film's_largest_move_Å": 2.3, "lesser_sites_passed": 1}, {"top_eV": 2.37, "neighbours_at_the_top_Å": "N 1.77, N 1.82, N 1.84", "next_site_eV": 2.27, "neighbours_there_Å": "N 1.80, N 1.87, N 1.88, N 2.23", "guest_moves_Å": 1.2, "film's_largest_move_Å": 0.9}], "film's_bonds_changed_at_the_end": {"broken": {"Al–N": 8}, "made": {"Al–N": 9}}, "lasting_change_in_the_film_eV": -1.2}}}, "doubts": ["Some of these results are doubtful; see the notes after them."], "notes_on_the_results": {"doubts": ["In the single step over the highest top in cell 2, one of the film's atoms moves 1.2 Å, and the guest only 0.1 Å. That may be what frees the guest, or a lower chain may avoid it."]}, "run_times": ["further relaxations at one charge, in r²SCAN at the searches' cutoff, in our DFT code, 3 runs (109 atoms): 406 to 453 s each on 8 vCPUs (AMD EPYC).", "a stretch of the search for hops, in r²SCAN at the searches' cutoff, in our DFT code, 9 runs (109 atoms): 1,264 to 7,329 s each on 8 vCPUs (AMD EPYC).", "searches for saddles and their ends with a learned potential, and not DFT, 6 runs (109 atoms): 388 to 503 s each on one shared H100.", "saddles from proposed paths, in r²SCAN at the searches' cutoff, in our DFT code, 3 runs (109 atoms): 931 to 3,236 s each on 8 vCPUs (AMD EPYC).", "single points in r²SCAN, with the search for lower states, in our DFT code, 12 runs (108 to 109 atoms): 42 to 236 s each on 8 vCPUs (AMD EPYC).", "single points in r²SCAN, then r²SCAN+rVV10, then PBEsol, with the search for lower states, in our DFT code, 7 runs (109 atoms): 59 to 95 s each on 8 vCPUs (AMD EPYC).", "single points in HSE06, then DD-PBE0, with the search for lower states, in our DFT code, 7 runs (109 atoms): 12 to 19 s each on one H200.", "relaxations of the film with the guest taken out, in r²SCAN at the searches' cutoff, in our DFT code, 3 runs (108 atoms): 147 to 387 s each on 4 vCPUs (AMD EPYC).", "single point with r²SCAN, then the RPA, in our DFT code, 3 runs (109 atoms): 26 to 34 s each on one H200.", "bands that could complete a lower chain, in r²SCAN at the searches' cutoff, in our DFT code, 2 runs (109 atoms): 24 to 38 s each on one H100."]}